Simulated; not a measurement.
{"step": "Zn(Me-amd)(C2H5)* → Zn(Me-amd)* + C2H5*", "abbreviations": {"Me-amd": "N,N'-dimethylacetamidinate, C4H9N2"}, "face": "Cu(111)", "about": "Part of a network of reactions for the thermal atomic layer deposition of Cu on itself. The slab was cut from the crystal at rev-vdW-DF2's lattice (a = 3.608 Å), and is 6.2 Å thick, with its lowest 50% of atoms held. In rev-vdW-DF2's tests of this slab with Cl, CO and an adatom, a finer k-mesh than the energies' moved an energy of adsorption by up to 0.02 eV (1.4%), a wider cell (where the site was the same) by 0.03 eV (2.2%), and more held layers by 0.04 eV (3.0%), where the percentages are of those energies' mean size.", "method": "Plane-wave PAW DFT in our DFT code. rev-vdW-DF2 made the structures and vibrations, from starts that learned potentials proposed, and r²SCAN+rVV10, optB88-vdW and RPBE are single points on those structures. optB88-vdW is close kin to rev-vdW-DF2, so their agreement shows little, and RPBE has no dispersion, so it binds large fragments too weakly. A star marks what is adsorbed. Each fragment is alone in its cell on a clean face, where a film that grows is crowded and rough. Energies are electronic, with no zero-point energy unless they say so. The slab is Cu64, with its lowest 32 atoms held, in a cell of 0.90 nm² by 25 Å, with a dipole correction. Its k-mesh is 2×2 shifted for structures and 4×4 shifted for energies, which are extrapolated from a Gaussian smearing of 0.2 eV. Each energy had a search for lower electronic states. rev-vdW-DF2's also tested for a magnet, and the other methods have spin only where it found one. Wavenumbers are with the slab held still, so by the reduced mass the stretch of a bond to one of its atoms is too low, by up to about half where that atom is much the lighter. Reactants and products are each at their lowest found, and apart, from runs that aren't among those timed here. Free molecules and solids were relaxed in rev-vdW-DF2 too, in cells and meshes of their own, and each method has one cutoff for them and the slab. Atoms count as bonded within 1.22 times the sum of their covalent radii plus 0.1 Å, and hollows of different stacking aren't told apart.", "search": "The learned potential PET-MAD began 18 scans and 40 guesses with the bonds half made, and refined the lowest, which it also tried at 24 other places. Another learned potential climbed from 32 copies of the lowest tops. DFT tried 3 of the lowest paths, and a lower one may exist. Moves between sites and conformers are taken to be faster than the step. One calculator jumped between all these structures, which is the likely cause of any warning on its trajectory's energy.", "known_errors": ["Against 15 barriers of small molecules on Ru, Rh, Ir and NiAl, derived from measurements (three are those of functionals that match molecular beams, one of them RPBE), the mean absolute error was 0.41 eV (46% of the mean size) in rev-vdW-DF2, 0.50 (55%) in r²SCAN+rVV10, 0.35 (39%) in optB88-vdW and 0.16 (18%) in RPBE. On average rev-vdW-DF2 put the 7 from the gas 0.56 eV (77%) too low, the 5 splittings on the surface 0.29 eV (31%) too low and the 3 recombinations 0.28 eV (22%) too high. In rev-vdW-DF2, 29 differences between them of over 0.2 eV (0.87 on average) were 58% off, and 86% had the right sign. So rev-vdW-DF2 missed our pass mark (0.2 eV and 25%, with differences under 50% off and 85% right in sign). RPBE met it. Trends between faces are barely tested. No measured case had a halogen, a precursor or a large ligand, or was on Mo or a silicide.", "In all 26 whole reactions that were checked against tabulated enthalpies (of metal halides, carbonyls and RuO₄), all four methods put the way from the gaseous precursor to the film too far uphill, by a mean 1.6 to 1.9 eV a molecule (47% to 57% of the mean size). Their spread doesn't show this error, and how it's shared among the steps is unknown.", "A random 162 steps were searched again on PET-MAD alone, about three times as hard and from another seed. In rev-vdW-DF2 its top was over 0.1 eV lower (about 14% of a typical barrier) in 24, and that much higher in 11. Only 10 of the lower ones were converged saddles that lead to the products, and those were at most 0.5 eV lower.", "As a test of the program alone, VASP made r²SCAN+rVV10 single points on the same structures for 1099 steps of smaller fragments without spin. Its barriers differed from our DFT code's by a mean 0.004 eV (0.6% of their mean size), and by at most 0.03."], "outcome": "On the lowest proposed path DFT couldn't converge this step's saddle, so the barrier is only an estimate, which may be too high or too low. The top is no stationary point: DFT relaxed it with its reacting coordinates held where PET-MAD's path was highest, and with springs on any other bond within the adsorbate that was about to part. ", "in_rev-vdW-DF2": {"apart": {"Zn(Me-amd)*": "Zn to 3 Cu; N to 1 Cu", "C2H5*": "C to 2 Cu"}, "at_the_top": {"bonds_to_the_slab_Å": {"Zn1–Cu(s)": [2.38, 2.4, 2.44, 2.87], "C2–Cu(s)": [2.1], "N13–Cu(s)": [2.07]}, "own_bonds_Å": {"C2–C5": 1.53, "C9–N13": 1.46, "N13–C14": 1.33, "C14–C15": 1.52, "Zn1–N19": 1.91, "C14–N19": 1.35, "N19–C20": 1.46}, "bader_charge_e": -0.17, "bader_charges_e": {"Zn1": 0.63, "C2": -0.24, "C5": 0.02, "C9": 0.32, "N13": -1.11, "C14": 1.03, "C15": 0.01, "N19": -1.15, "C20": 0.35}, "work_function_eV": {"clean": 5.02, "with_it": 3.49}, "d_band_centre_of_the_bonded_atoms_when_clean_eV": -2.44, "largest_move_of_a_slab_atom_Å": 0.49, "wavenumbers_cm-1": "85i 37 50 66 73 84 94 106 125 141 150 168 190 195 205 236 240 273 308 343 371 438 520 526 557 621 811 859 927 968 979 1002 1027 1065 1087 1091 1117 1130 1155 1174 1343 1348 1364 1368 1392 1406 1414 1418 1420 1426 1430 1450 1455 1467 1505 2825 2847 2862 2877 2883 2898 2924 2950 2952 2955 2974 3027 3042 3059", "structure_Å": "Zn1 0.00 0.00 1.85; C2 -0.39 -2.57 2.26; H3 -0.90 -1.86 2.93; H4 -1.17 -3.35 2.12; C5 0.84 -3.19 2.93; H6 0.62 -3.49 3.97; H7 1.71 -2.52 2.94; H8 1.16 -4.11 2.39; C9 -0.36 4.34 2.81; H10 0.49 5.03 2.66; H11 -0.75 4.47 3.83; H12 -1.16 4.67 2.13; N13 -0.03 2.94 2.51; C14 0.47 2.23 3.51; C15 1.01 2.92 4.75; H16 0.25 2.97 5.55; H17 1.32 3.94 4.52; H18 1.87 2.38 5.15; N19 0.51 0.88 3.47; C20 1.10 0.13 4.57; H21 0.69 0.43 5.55; H22 0.89 -0.93 4.43; H23 2.20 0.24 4.61; Cu(s) -0.08 -1.89 0.30; Cu(s) -1.38 0.37 -0.07; Cu(s) 1.28 0.38 -0.12; Cu(s) -0.06 2.52 0.49"}}, "notes": ["Zn(Me-amd)(C2H5)* has no energy, as it relaxed to Zn(C2H5)* + Me-amd*.", "No barrier was sought between the gas and its adsorbed state."], "run_times": ["a search for a fragment's poses with the learned potential PET-MAD (87 atoms): 1,752 s on 16 vCPUs (Intel Xeon).", "a search for a step's saddles with the learned potential PET-MAD (87 atoms): 2,430 s on 16 vCPUs (Intel Xeon).", "rev-vdW-DF2 search for a saddle and its ends in our DFT code, with the learned potential PET-MAD choosing the steps, 2 runs (87 atoms): 759 to 2,049 s each on 16 vCPUs (AMD EPYC).", "rev-vdW-DF2 relaxation of a slab in our DFT code (64 atoms): 33 s on 16 vCPUs (AMD EPYC).", "rev-vdW-DF2 single point on a slab in our DFT code, with a search for lower electronic states, 3 runs (64 to 87 atoms): 22 to 481 s each on 16 vCPUs (AMD EPYC).", "r²SCAN+rVV10 single point on a slab in our DFT code, with a search for lower electronic states, 2 runs (64 to 87 atoms): 210 to 223 s each on 16 vCPUs (AMD EPYC).", "optB88-vdW single point on a slab in our DFT code, with a search for lower electronic states, 2 runs (64 to 87 atoms): 73 to 104 s each on 16 vCPUs (AMD EPYC, Intel Xeon).", "RPBE single point on a slab in our DFT code, with a search for lower electronic states, 2 runs (64 to 87 atoms): 50 to 87 s each on 16 vCPUs (AMD EPYC, Intel Xeon).", "searches for saddles and their ends with a learned potential, and not DFT (87 atoms): 36 s on one shared H100.", "rev-vdW-DF2 force constants of an adsorbate by finite differences in our DFT code, 4 runs (87 atoms): 938 to 1,433 s each on 16 vCPUs (Intel Xeon)."]}